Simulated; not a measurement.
{"formula": "CdTe", "space_group": "P6_422", "property": "vacancy", "of": {"defect": "Cd vacancy", "charge": 0}, "method": {"name": "r²SCAN+rVV10 supercell, relaxed in a fixed cell", "program": "dft", "known_error": "In 25 pure metals the vacancy's energy was 0.3 eV from the measured one on average and up to 1.1 eV off, and five vacancies other than O's in compounds with a gap were 0.2 to 1.1 eV too low; no alloy or metallic compound was checked, and of magnetic compounds only two oxides, whose O vacancies were 0.3 and 0.9 eV too high."}, "notes": ["It is in a supercell of 72 atoms that repeats every 10.4 Å.", "In the compound the chemical potential of Cd is at most its element's, and wherever it is lower, the vacancy costs less by as much.", "This functional tends to spread holes that may really be localised, with a distortion and a deep level, and no starting structure was made to localise a single one.", "Only the neutral defect was calculated, though in a crystal with a gap a charged one may cost less.", "The values leave out spin–orbit coupling.", "The remaining notes are on the crystal's structure and ground state.", "A real form can lie above another if it is made at high pressure or temperature. DFT can also misrank two forms, as r²SCAN puts rutile above anatase, and hcp Co above bcc.", "Without spin–orbit coupling, a narrow gap in r²SCAN+rVV10 of a compound of Sb, Te, Hg or Tl can be too wide as well as too narrow."], "caution": "Some of these results are doubtful; see the notes after them.", "values": {"formation_energy_with_its_atom_put_in_its_element_eV": 2.09, "the_same_with_no_atom_moved_eV": 2.5, "element_as": "hcp Cd (space group P6_3/mmc)", "change_of_net_moment_muB": 0.0}, "structure": {"cell": {"a": 4.526, "c": 10.426}, "sites": [["Cd", "3c", 0.5, 0, 0], ["Te", "3d", 0.5, 0, 0.5]], "relaxed_in": "r²SCAN+rVV10", "starting_structure": "a calculated one from the Materials Project"}, "ground_state": {"method": "r²SCAN+rVV10", "program": "dft", "energy_above_hull_meV_per_atom": 72, "magnetic_order": "none"}, "notes_on_the_results": {"notes": ["Relaxing moves the nearest atoms: 4 Te by 0.21 Å inwards.", "The crystal's gap in r²SCAN+rVV10 is 0.64 eV, and the vacancy leaves 2.0 holes in the valence band or near it. Electrons or holes crowd the band of so small a cell, and an estimate of that, 0.36 eV, has been taken off the energy. Even so, the vacancy's energy can lie 0.5 eV from a lone one's.", "A learned potential (PET-OMat) gave DFT its first guess, and found no other low minimum by pushing the atoms around this vacancy. Four further starting structures for DFT had a new bond between two of the vacancy's anions. Those gave no clearly lower form. Also relaxed: the same site from a starting structure with bonded anions, 0.04 eV higher, but 0.32 eV lower without our estimates for crowded bands (its largest move is Cd's 1.11 Å and its shortest new contact is Te–Te at 2.78 Å); the same site from a starting structure with bonded anions, 0.72 eV higher (its largest move is Cd's 1.05 Å and its shortest new contact is Te–Te at 2.84 Å). A hybrid might put the form with bonded anions lowest, since a functional without exact exchange favours holes that are spread out. HSE with 34.5% exact exchange and spin–orbit coupling puts the Te–Te pair of CdTe's Cd vacancy 0.52 eV under the tetrahedral form (Kavanagh et al., arXiv:2103.00984).", "The remaining notes are on the crystal's structure and ground state.", "The crystal's relaxation began in space group P3_121 with 6 atoms in the primitive cell, and ended within 0.03 Å of the higher symmetry of space group P6_422.", "The crystal lies 72 meV per atom above another structure of this formula, a measured one (COD 9008840) in space group F-43m."]}, "run_times": {"this_property": ["The learned potential PET-OMat, relaxations of a supercell with a vacancy (71 atoms, 1 defect position): 38 s on 16 vCPUs (AMD EPYC).", "r²SCAN+rVV10 relaxation in a fixed cell, 6 runs (12 k-points): from 82 s (72 atoms, 4 steps) to 4.8 min (71 atoms, 7 steps) on 16 vCPUs (AMD EPYC), summing to 20 min.", "r²SCAN+rVV10 single point, 14 runs: from 84 s (71 atoms, 12 k-points) to 3.7 min (71 atoms, 12 k-points, spin-polarised) on 16 vCPUs, summing to 35 min.", "r²SCAN+rVV10 single point, 2 runs (6 atoms): 8 s (288 k-points) and 11 s (144 k-points) on 4 vCPUs (AMD EPYC).", "Together these used 15 vCPU-hours.", "Its runs, timed or not, include those on the perfect crystal, but not any shared ones behind its element's energy."]}}